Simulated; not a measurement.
{"formula": "Hf2Mn4Ga3C3", "space_group": "C2/c", "property": "electric field gradients and quadrupole couplings", "method": {"name": "r²SCAN", "program": "dft", "known_error": "In our tests on 74 crystals, none a known magnet or with a U, 83 quadrupole couplings lay typically 10% from the measured ones, but small ones can be far off, and in four salts with nearly degenerate d orbitals Fe's Mössbauer splittings were mostly 1.6 to 3 times too large."}, "notes": ["The gradients are for atoms at rest. Vzz is the tensor's principal value of largest size. A coupling is the size of eQVzz/h, for the isotope's tabulated quadrupole moment Q (Stone, IAEA, INDC(NDS)-0833, 2021). A site's number counts its element's sites in the structure's order.", "Spin–orbit coupling is left out, which can move the gradients at and beside Hf. In our tests it moved some heavy elements' by next to nothing, and Bi's in Bi₂Se₃ by over half.", "The gradients are those of the magnetic state, whose order, uneven filling of the orbitals or slight distortion can give a site a gradient or an asymmetry that the structure's symmetry forbids. Where it makes a site's atoms differ, the largest is given. An NQR line leaves out the hyperfine field of that order, which would split it.", "The remaining notes are on the crystal's structure and ground state.", "r²SCAN can give a metal moments that are too large, or that the real one lacks, and can choose the wrong order."], "structure": {"cell": {"a": 8.977, "b": 5.219, "c": 13.185, "beta": 103.11}, "sites": [["Hf", "8f", 0.0468, 0.0834, 0.8891], ["Mn", "8f", 0.1088, 0.4143, 0.0795], ["Mn", "8f", 0.2255, 0.4168, 0.4205], ["Ga", "4e", 0, 0.4554, 0.25], ["Ga", "8f", 0.2314, 0.1494, 0.2498], ["C", "4c", 0.25, 0.25, 0], ["C", "8f", 0.0851, 0.2553, 0.5]], "relaxed_in": "r²SCAN", "starting_structure": "a calculated one from the Open Quantum Materials Database"}, "values": {"sites": {"Hf": {"Vzz_1e21_V_per_m2": -3.54, "asymmetry": 0.28, "isotope": "177Hf", "quadrupole_coupling_size_MHz": 288, "highest_NQR_line_MHz": 61.3}, "Mn1": {"Vzz_1e21_V_per_m2": -1.05, "asymmetry": 0.22, "isotope": "55Mn", "quadrupole_coupling_size_MHz": 8.37, "highest_NQR_line_MHz": 2.49}, "Mn2": {"Vzz_1e21_V_per_m2": -1.08, "asymmetry": 0.32, "isotope": "55Mn", "quadrupole_coupling_size_MHz": 8.58, "highest_NQR_line_MHz": 2.52}, "Ga1": {"Vzz_1e21_V_per_m2": -7.61, "asymmetry": 0.1, "Vzz_axis": "at 89° to its shortest bond (to Ga)", "isotope": "69Ga", "quadrupole_coupling_size_MHz": 31.5, "highest_NQR_line_MHz": 15.8}, "Ga2": {"Vzz_1e21_V_per_m2": -7.63, "asymmetry": 0.06, "Vzz_axis": "at 89° to its shortest bond (to Ga)", "isotope": "69Ga", "quadrupole_coupling_size_MHz": 31.6, "highest_NQR_line_MHz": 15.8}, "C1": {"Vzz_1e21_V_per_m2": -1.27, "asymmetry": 0.48}, "C2": {"Vzz_1e21_V_per_m2": -0.39, "asymmetry": 0.56}}}, "ground_state": {"method": "r²SCAN", "program": "dft", "energy_above_hull_meV_per_atom": 94, "magnetic_order": "ferrimagnetic"}, "notes_on_the_results": {"notes": ["By Löwdin's projections, Ga1's p orbital along the axis of Vzz holds 1.00 electrons, and the two across it 0.76 each on average; Ga2's p orbital along the axis of Vzz holds 1.00 electrons, and the two across it 0.76 each on average. These counts move charge from anions to cations, so they compare only between sites with like neighbours, and to about 0.03 electron. In our tests such counts followed large changes of a gradient, but not always those of about 10%.", "At Hf, Mn1, Mn2, C1 and C2, a coarser mesh of k-points may change the gradient by up to a quarter, or by 0.04 × 10²¹ V/m² where it is small.", "The remaining notes are on the crystal's structure and ground state.", "Its opposed Mn moments are equal, as in an antiferromagnet, and it counts as ferrimagnetic only because no symmetry relates their sites."]}, "run_times": {"this_property": ["r²SCAN single point with electric field gradients, 2 runs (24 atoms, spin-polarised): 3.6 min (297 k-points) and 8.5 min (676 k-points) on 16 vCPUs (Intel Xeon).", "r²SCAN single point (24 atoms, 297 k-points, spin-polarised): 4.9 min on 16 vCPUs (Intel Xeon).", "Together these used 4.5 vCPU-hours."]}}